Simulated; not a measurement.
{"formula": "Sc4SnC2Te", "space_group": "P-6m2", "property": "Bader charges", "method": {"name": "r²SCAN, with Bader's analysis of the density", "program": "our DFT code", "known_error": "In our tests on over 100 crystals, our DFT code's and VASP's mean charges of an element differed by 0.01 e in the median, and by about 0.3 e at most, in perchlorates, where our DFT code's match a calculation with all the electrons."}, "notes": ["A Bader charge is not an oxidation state: in a salt it's usually smaller, and in an alloy it also counts how the atoms share the space.", "Our own script averages the atoms' charges, and gives any maximum of the density on a bond between two like atoms of a non-metal or metalloid to those atoms.", "Electrons between the atoms, as in an electride, count as an atom's unless the density has a maximum there.", "The values leave out spin–orbit coupling."], "values": {"mean_charges_e": {"Sc": 1.67, "Sn": -1.1, "C": -2.24, "Te": -1.09}, "mean_basin_volumes_Å3": {"Sc": 10.7, "Sn": 34.4, "C": 19.0, "Te": 30.8}}, "structure": {"cell": {"a": 3.47, "c": 14.008}, "sites": [["Sc", "2g", 0, 0, 0.344], ["Sc", "2h", "1/3", "2/3", 0.1735], ["Sn", "1a", 0, 0, 0], ["C", "2i", "2/3", "1/3", 0.2604], ["Te", "1d", "1/3", "2/3", 0.5]], "relaxed_in": "r²SCAN", "starting_structure": "a calculated one from the Open Quantum Materials Database"}, "ground_state": {"method": "r²SCAN", "program": "our DFT code", "energy_above_hull_meV_per_atom": 35, "magnetic_order": "none"}, "run_times": {"this_property": ["Our DFT code, r²SCAN single point with Bader charges (8 atoms, 784 k-points): 24 s on 4 vCPUs (AMD EPYC)."]}}